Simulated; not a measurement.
{"series": "The La–Ni system: Hall coefficients", "what_changes": "the structure, and the share of Ni where the formulas differ", "about": "These values are gathered from the members' own records, and the series may have further members that aren't given here. A pair of members is compared in the methods that have both. The methods disagree on it if two put it in opposite orders, each by more than any stated margin, and it's otherwise too close to tell if one is within that margin. Signs are counted likewise. A percentage is null where the mean size is within the margin. Agreement between methods doesn't show that they're right.", "quantities": [{"quantity": "the mean weak-field Hall coefficient at 295 K, for equal mean free paths, in 1e-10 m³/C", "methods_and_checks": ["Plane-wave PAW DFT, on perfect crystals at zero pressure, some of which may really be disordered, or stable only at another pressure or temperature. The main method is r²SCAN. Every method takes the main one's 0 K lattice. The transport is semiclassical, and the scattering isn't calculated: all states are assumed to have equal paths. The mean is a third of the Hall tensor's trace, and is negative for electrons. Our Hall coefficients missed their lab check, which was fixed beforehand for equal paths. In 15 nonmagnetic compounds at room temperature, two of them silicides and none an aluminide, the main method's differed from the measured ones by a median 59%, with one sign wrong, and 5 of 14 elements' signs were wrong too. For equal times the compounds' differed by 57%, with no sign wrong. With the phonons' own scattering they differed by 39%, with no sign wrong, in the 14 that gave a value. Most of the measurements are of films or were read off figures, and three doubtful ones were left out. Other studies of three of our worst misses, which we looked for only afterwards, differ from those used by up to tenfold and lie nearer to ours, so these figures may overstate our errors up to twofold."], "members": [{"member": "La7Ni3 (P6_3mc)", "note": "In HSE06 the program warned of a possible lower state, with a gap or unpaired spins, though true metals can get that warning too. None was searched for. In r²SCAN its bands' parts of the mean Hall coefficient for equal paths nearly cancel, so unequal scattering could change even its sign. In r²SCAN, PBEsol and LAK the Hall tensor's terms change sharply with energy, which our row of energies may not resolve, so at 295 K it may be 10% off or more.", "r²SCAN": -2.01, "PBEsol": -1.54, "LAK": -1.48, "HSE06": -0.608, "r²SCAN with spin–orbit coupling": -2.12}, {"member": "LaNi (Cmcm)", "note": "In HSE06 the program warned of a possible lower state, with a gap or unpaired spins, though true metals can get that warning too. None was searched for. For a field along at least one axis, the Hall coefficient's sign depends on the scattering. In r²SCAN its ρλ differs 2.3-fold between directions, so a polycrystal's Hall coefficient can lie far from this mean.", "r²SCAN": -0.956, "PBEsol": -0.973, "LAK": -0.935, "HSE06": -1.05, "r²SCAN with spin–orbit coupling": -1.05}, {"member": "La2Ni3 (Cmce)", "note": "In HSE06 the program warned of a possible lower state, with a gap or unpaired spins, though true metals can get that warning too. None was searched for. The mean Hall coefficient's sign depends on the scattering: r²SCAN's for equal paths is the opposite of that for equal times, and so may be wrong. In r²SCAN its bands' parts of the mean Hall coefficient for equal paths nearly cancel, so unequal scattering could change even its sign.", "r²SCAN": -0.72, "PBEsol": -0.59, "LAK": -1.02, "HSE06": -0.108, "r²SCAN with spin–orbit coupling": -0.651}, {"member": "LaNi2 (Fd-3m)", "note": "In HSE06 the program warned of a possible lower state, with a gap or unpaired spins, though true metals can get that warning too. None was searched for.", "r²SCAN": 2.78, "PBEsol": 2.9, "LAK": 2.62, "HSE06": 3.67, "r²SCAN with spin–orbit coupling": 2.8}, {"member": "La7Ni16 (I-42m)", "note": "In HSE06 the program warned of a possible lower state, with a gap or unpaired spins, though true metals can get that warning too. None was searched for. In PBEsol the Hall tensor's terms change sharply with energy, which our row of energies may not resolve, so at 295 K it may be 10% off or more.", "r²SCAN": 3.6, "PBEsol": 3.21, "LAK": 4.39, "HSE06": 9.78, "r²SCAN with spin–orbit coupling": 4.03}], "agreement": {"margin": 0.05, "all methods": {"on_each_member's_sign": {"agree": 5, "disagree": 0}, "on_each_pair's_order": {"agree": 8, "disagree": 2}}, "PBEsol against r²SCAN": {"on_each_member's_sign": {"agree": 5, "disagree": 0}, "on_each_pair's_order": {"agree": 10, "disagree": 0}, "mean_difference": 0.0626, "mean_absolute_difference_as_percent_of_the_mean_size": 11.2, "mean_absolute_difference_in_changes_between_members_as_percent_of_their_mean_size": 12.5}, "LAK against r²SCAN": {"on_each_member's_sign": {"agree": 5, "disagree": 0}, "on_each_pair's_order": {"agree": 9, "disagree": 1}, "mean_difference": 0.176, "mean_absolute_difference_as_percent_of_the_mean_size": 17.9, "mean_absolute_difference_in_changes_between_members_as_percent_of_their_mean_size": 19.2}, "HSE06 against r²SCAN": {"on_each_member's_sign": {"agree": 5, "disagree": 0}, "on_each_pair's_order": {"agree": 9, "disagree": 1}, "mean_difference": 1.8, "mean_absolute_difference_as_percent_of_the_mean_size": 91.2, "mean_absolute_difference_in_changes_between_members_as_percent_of_their_mean_size": 89.2}, "r²SCAN with spin–orbit coupling against r²SCAN": {"on_each_member's_sign": {"agree": 5, "disagree": 0}, "on_each_pair's_order": {"agree": 10, "disagree": 0}, "mean_difference": 0.063, "mean_absolute_difference_as_percent_of_the_mean_size": 7.2, "mean_absolute_difference_in_changes_between_members_as_percent_of_their_mean_size": 8.3}}}, {"quantity": "the mean weak-field Hall coefficient at 295 K, for equal relaxation times, in 1e-10 m³/C", "methods_and_checks": ["Plane-wave PAW DFT, on perfect crystals at zero pressure, some of which may really be disordered, or stable only at another pressure or temperature. The main method is r²SCAN. Every method takes the main one's 0 K lattice. The transport is semiclassical, and the scattering isn't calculated: all states are assumed to have equal times. The mean is a third of the Hall tensor's trace, and is negative for electrons. Our Hall coefficients missed their lab check, which was fixed beforehand for equal paths. In 15 nonmagnetic compounds at room temperature, two of them silicides and none an aluminide, the main method's differed from the measured ones by a median 59%, with one sign wrong, and 5 of 14 elements' signs were wrong too. For equal times the compounds' differed by 57%, with no sign wrong. With the phonons' own scattering they differed by 39%, with no sign wrong, in the 14 that gave a value. Most of the measurements are of films or were read off figures, and three doubtful ones were left out. Other studies of three of our worst misses, which we looked for only afterwards, differ from those used by up to tenfold and lie nearer to ours, so these figures may overstate our errors up to twofold."], "members": [{"member": "La7Ni3 (P6_3mc)", "note": "In HSE06 the program warned of a possible lower state, with a gap or unpaired spins, though true metals can get that warning too. None was searched for. In r²SCAN its bands' parts of the mean Hall coefficient for equal paths nearly cancel, so unequal scattering could change even its sign. In r²SCAN, PBEsol and LAK the Hall tensor's terms change sharply with energy, which our row of energies may not resolve, so at 295 K it may be 10% off or more.", "r²SCAN": -0.886, "PBEsol": -1.41, "LAK": -0.051, "HSE06": 0.66, "r²SCAN with spin–orbit coupling": -1.16}, {"member": "LaNi (Cmcm)", "note": "In HSE06 the program warned of a possible lower state, with a gap or unpaired spins, though true metals can get that warning too. None was searched for. For a field along at least one axis, the Hall coefficient's sign depends on the scattering. In r²SCAN its ρλ differs 2.3-fold between directions, so a polycrystal's Hall coefficient can lie far from this mean.", "r²SCAN": -1.01, "PBEsol": -1.04, "LAK": -1.08, "HSE06": -1.21, "r²SCAN with spin–orbit coupling": -1.02}, {"member": "La2Ni3 (Cmce)", "note": "In HSE06 the program warned of a possible lower state, with a gap or unpaired spins, though true metals can get that warning too. None was searched for. The mean Hall coefficient's sign depends on the scattering: r²SCAN's for equal paths is the opposite of that for equal times, and so may be wrong. In r²SCAN its bands' parts of the mean Hall coefficient for equal paths nearly cancel, so unequal scattering could change even its sign.", "r²SCAN": 1.47, "PBEsol": 1.74, "LAK": 1.01, "HSE06": 3.65, "r²SCAN with spin–orbit coupling": 1.59}, {"member": "LaNi2 (Fd-3m)", "note": "In HSE06 the program warned of a possible lower state, with a gap or unpaired spins, though true metals can get that warning too. None was searched for.", "r²SCAN": 2.77, "PBEsol": 3.03, "LAK": 2.63, "HSE06": 3.75, "r²SCAN with spin–orbit coupling": 2.62}, {"member": "La7Ni16 (I-42m)", "note": "In HSE06 the program warned of a possible lower state, with a gap or unpaired spins, though true metals can get that warning too. None was searched for. In PBEsol the Hall tensor's terms change sharply with energy, which our row of energies may not resolve, so at 295 K it may be 10% off or more.", "r²SCAN": 6.24, "PBEsol": 6.74, "LAK": 6.37, "HSE06": 14.7, "r²SCAN with spin–orbit coupling": 6.87}], "agreement": {"margin": 0.05, "all methods": {"on_each_member's_sign": {"agree": 4, "disagree": 1}, "on_each_pair's_order": {"agree": 9, "disagree": 1}}, "PBEsol against r²SCAN": {"on_each_member's_sign": {"agree": 5, "disagree": 0}, "on_each_pair's_order": {"agree": 9, "disagree": 1}, "mean_difference": 0.0952, "mean_absolute_difference_as_percent_of_the_mean_size": 12.8, "mean_absolute_difference_in_changes_between_members_as_percent_of_their_mean_size": 12.9}, "LAK against r²SCAN": {"on_each_member's_sign": {"agree": 5, "disagree": 0}, "on_each_pair's_order": {"agree": 10, "disagree": 0}, "mean_difference": 0.059, "mean_absolute_difference_as_percent_of_the_mean_size": 13.2, "mean_absolute_difference_in_changes_between_members_as_percent_of_their_mean_size": 15.8}, "HSE06 against r²SCAN": {"on_each_member's_sign": {"agree": 4, "disagree": 1}, "on_each_pair's_order": {"agree": 10, "disagree": 0}, "mean_difference": 2.59, "mean_absolute_difference_as_percent_of_the_mean_size": 108.0, "mean_absolute_difference_in_changes_between_members_as_percent_of_their_mean_size": 102.0}, "r²SCAN with spin–orbit coupling against r²SCAN": {"on_each_member's_sign": {"agree": 5, "disagree": 0}, "on_each_pair's_order": {"agree": 9, "disagree": 1}, "mean_difference": 0.0632, "mean_absolute_difference_as_percent_of_the_mean_size": 9.6, "mean_absolute_difference_in_changes_between_members_as_percent_of_their_mean_size": 11.4}}}, {"quantity": "the transverse magnetoresistance at 295 K, in 10 T and for a path of 10 nm, in %", "methods_and_checks": ["Plane-wave PAW DFT, on perfect crystals at zero pressure, some of which may really be disordered, or stable only at another pressure or temperature. The main method is r²SCAN. Every method takes the main one's 0 K lattice. The transport is semiclassical, and the scattering isn't calculated: all states are assumed to have equal paths. It's a mean over three axes at right angles, and has no lab check."], "members": [{"member": "La7Ni3 (P6_3mc)", "note": "In HSE06 the program warned of a possible lower state, with a gap or unpaired spins, though true metals can get that warning too. None was searched for.", "r²SCAN": 6.0, "PBEsol": 6.0, "LAK": 5.8, "HSE06": 5.3, "r²SCAN with spin–orbit coupling": 5.8}, {"member": "LaNi (Cmcm)", "note": "In HSE06 the program warned of a possible lower state, with a gap or unpaired spins, though true metals can get that warning too. None was searched for.", "r²SCAN": 1.5, "PBEsol": 1.4, "LAK": 1.5, "HSE06": 1.2, "r²SCAN with spin–orbit coupling": 1.5}, {"member": "La2Ni3 (Cmce)", "note": "In HSE06 the program warned of a possible lower state, with a gap or unpaired spins, though true metals can get that warning too. None was searched for.", "r²SCAN": 2.2, "PBEsol": 2.4, "LAK": 2.0, "HSE06": 2.7, "r²SCAN with spin–orbit coupling": 2.3}, {"member": "LaNi2 (Fd-3m)", "note": "In HSE06 the program warned of a possible lower state, with a gap or unpaired spins, though true metals can get that warning too. None was searched for.", "r²SCAN": 0.53, "PBEsol": 0.58, "LAK": 0.55, "HSE06": 0.49, "r²SCAN with spin–orbit coupling": 0.53}, {"member": "La7Ni16 (I-42m)", "note": "In HSE06 the program warned of a possible lower state, with a gap or unpaired spins, though true metals can get that warning too. None was searched for.", "r²SCAN": 4.1, "PBEsol": 4.3, "LAK": 3.9, "HSE06": 3.3, "r²SCAN with spin–orbit coupling": 3.9}], "agreement": {"margin": 0.01, "all methods": {"on_each_member's_sign": {"agree": 5, "disagree": 0}, "on_each_pair's_order": {"agree": 10, "disagree": 0}}, "PBEsol against r²SCAN": {"on_each_member's_sign": {"agree": 5, "disagree": 0}, "on_each_pair's_order": {"agree": 10, "disagree": 0}, "mean_difference": 0.07, "mean_absolute_difference_as_percent_of_the_mean_size": 3.8, "mean_absolute_difference_in_changes_between_members_as_percent_of_their_mean_size": 5.9}, "LAK against r²SCAN": {"on_each_member's_sign": {"agree": 5, "disagree": 0}, "on_each_pair's_order": {"agree": 10, "disagree": 0}, "mean_difference": -0.116, "mean_absolute_difference_as_percent_of_the_mean_size": 4.3, "mean_absolute_difference_in_changes_between_members_as_percent_of_their_mean_size": 4.7}, "HSE06 against r²SCAN": {"on_each_member's_sign": {"agree": 5, "disagree": 0}, "on_each_pair's_order": {"agree": 10, "disagree": 0}, "mean_difference": -0.268, "mean_absolute_difference_as_percent_of_the_mean_size": 16.3, "mean_absolute_difference_in_changes_between_members_as_percent_of_their_mean_size": 24.1}, "r²SCAN with spin–orbit coupling against r²SCAN": {"on_each_member's_sign": {"agree": 5, "disagree": 0}, "on_each_pair's_order": {"agree": 10, "disagree": 0}, "mean_difference": -0.06, "mean_absolute_difference_as_percent_of_the_mean_size": 3.5, "mean_absolute_difference_in_changes_between_members_as_percent_of_their_mean_size": 5.9}}}]}